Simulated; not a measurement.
{"formula": "PdAuIn4", "space_group": "P4/mmm", "property": "relaxed structure and formation energy", "method": {"name": "r²SCAN", "program": "dft", "known_error": "On alloys and other crystals with few anions or none in our tests, it missed measured formation enthalpies by 0.05 eV per atom and volumes by 1.5% on average. Its competing phases and elements may have used one too. Put on one zero, their energies agreed within 0.13 meV per atom in nine of ten, but about one magnetic run in fifty ended in another state."}, "notes": ["A learned potential took the relaxation's first steps, and DFT finished it. No distortion of lower symmetry was looked for, except any that an order of spins or orbitals brings, so the crystal may be unstable against one.", "The values with spin–orbit coupling rest on a further run, with no atom moved. All the others leave it out.", "The hull is built from a list of measured and predicted phases of these elements, in the same method. Most of those were relaxed by a learned potential and then loosely by DFT, which in a few left the potential's cell as it was.", "In our tests the cohesive energies of 22 transition metals missed by 0.4 eV per atom on average, and a compound carries its elements' errors in proportion.", "The states at the Fermi level are averaged over about 0.1 eV.", "The formation energy is relative to fcc Pd (ferromagnetic in r²SCAN, unlike the real metal; the moments lower that metal by about 10 meV per Pd atom), fcc Au and tetragonal In.", "Our list of phases has no other structure of this formula, so none was compared."], "values": {"formation_energy_eV_per_atom": -0.402, "energy_above_hull_meV_per_atom": 3, "cohesive_energy_eV_per_atom": 3.26, "band_gap_eV": 0.0, "states_at_fermi_level_per_eV_per_atom": 0.3, "unenhanced_sommerfeld_coefficient_mJ_per_K2_per_mol_of_atoms": 0.72, "density_g_per_cm3": 9.32, "volume_Å3_per_atom": 22.64, "magnetic_order": "none", "formation_energy_with_spin_orbit_eV_per_atom": -0.411, "band_gap_with_spin_orbit_eV": 0.0, "states_at_fermi_level_with_spin_orbit_per_eV_per_atom": 0.31, "dimensions_of_bonding": 3, "is_polar": false, "nearest_neighbours_Å": {"Pd–In": 2.77, "Au–In": 2.84}, "neighbours": {"Pd": "8 In at 2.77 Å [cube]", "Au": "8 In at 2.84 Å [cube]", "In": "2 Pd at 2.77 Å, 2 Au at 2.84 Å and 6 In (1 at 3.14, 4 at 3.23 and 1 at 3.37 Å)"}, "lowest_mixture_of_other_formulas": [{"formula": "PdAu2In6", "space_group": "Immm", "share_of_atoms": 0.75, "formation_energy_eV_per_atom": -0.376, "structure_is_by_analogy": true}, {"formula": "Pd3In7", "space_group": "Im-3m", "share_of_atoms": 0.167, "formation_energy_eV_per_atom": -0.458, "structure_is_from": "the Materials Project"}, {"formula": "Pd2In3", "space_group": "P-3m1", "share_of_atoms": 0.083, "formation_energy_eV_per_atom": -0.556, "structure_is_from": "the Materials Project"}], "energy_above_that_mixture_meV_per_atom": 3}, "structure": {"cell": {"a": 4.568, "c": 6.511}, "sites": [["Pd", "1a", 0, 0, 0], ["Au", "1d", 0.5, 0.5, 0.5], ["In", "4i", 0, 0.5, 0.2414]], "relaxed_in": "r²SCAN", "before_relaxation": {"source": "a calculated one from the Alexandria database", "space_group": "P4/mmm", "cell": {"a": 4.627, "c": 6.561}, "sites": [["Pd", "1a", 0, 0, 0], ["Au", "1d", 0.5, 0.5, 0.5], ["In", "4i", 0, 0.5, 0.2416]]}}, "notes_on_the_results": {"notes": ["The relaxed crystal is itself among the listed phases, one from Alexandria.", "No lower state came from starting with parallel spins."]}, "run_times": {"relaxation_and_ground_state": ["The learned potential PET-MAD, first guess at the structure, which DFT may not use (6 atoms): 13 s on 4 vCPUs (AMD EPYC).", "r²SCAN single point, 5 runs (6 atoms): from 7 s (64 k-points, spin-polarised) to 13 s (256 k-points, spin-polarised, light settings) on 4 vCPUs (AMD EPYC), summing to 53 s.", "r²SCAN relaxation (6 atoms, 256 k-points, 5 steps): 13 s on 4 vCPUs (AMD EPYC).", "r²SCAN relaxation (6 atoms, 640 k-points, 4 steps): 9 s on 16 vCPUs (AMD EPYC).", "r²SCAN single point with band energies (6 atoms, 360 k-points, bands at 157 k-points): 16 s on 4 vCPUs (AMD EPYC).", "r²SCAN single point with density of states (6 atoms, 245 k-points, 1,960-point k-mesh for the density of states): 12 s on 4 vCPUs (AMD EPYC).", "r²SCAN+SOC single point with density of states (6 atoms, 245 k-points, 1,960-point k-mesh for the density of states): 23 s on 16 vCPUs (AMD EPYC).", "Together these used 16 vCPU-minutes."]}}